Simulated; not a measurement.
{"material": "amorphous Ge₁₅Te₄₆Se₃₉", "nominal_atomic_percent": {"Ge": 15.0, "Se": 39.0, "Te": 46.0}, "how_its_cells_were_made": "A learned potential (a NEP) cooled 6 melts of about 100 atoms (starting temperature 1200 K) at 0.7 K/ps, under 0.3 GPa, and another, PET-MAD, annealed them. VASP, in r²SCAN+rVV10 without spin, then relaxed each glass's atoms and volume at 0 K. The melts were cooled under a load, which was chosen to bring six trial glasses near their measured densities. So fast a quench leaves more disorder than a real glass has, and the composition may really crystallise or unmix.", "cell": "Number 4 of 6. One cell's values scatter about the glass's.", "atoms_in_the_cell": {"Ge": 15, "Se": 39, "Te": 46}, "structure": {"method": "A learned potential's quench, last relaxed in r²SCAN+rVV10 by our DFT code.", "cubic_cell_side_angstrom": 15.058, "positions_angstrom": {"Ge": [[6.27, 7.85, 4.15], [13.65, 0.1, 7.15], [11.85, 8.88, 10.49], [7.72, 4.76, 4.18], [6.7, 4.42, 12.92], [13.41, 2.58, 9.07], [9.14, 12.08, 11.84], [1.0, 3.91, 1.7], [7.95, 13.17, 15.05], [9.49, 6.29, 11.59], [13.24, 1.33, 1.41], [4.17, 5.28, 2.75], [12.83, 13.82, 3.9], [11.06, 3.93, 2.45], [14.03, 6.4, 0.0]], "Se": [[11.38, 7.53, 12.42], [11.88, 1.73, 7.4], [8.29, 6.9, 3.36], [7.83, 11.02, 1.08], [5.95, 3.74, 2.98], [0.24, 1.26, 8.4], [7.7, 10.29, 12.43], [9.92, 13.35, 13.71], [6.02, 13.89, 13.87], [12.94, 13.0, 7.8], [5.04, 13.16, 4.02], [5.28, 8.07, 13.62], [3.47, 9.58, 5.59], [13.64, 4.9, 9.15], [12.85, 2.61, 3.36], [13.66, 14.04, 1.69], [14.84, 4.86, 13.41], [11.26, 1.13, 0.16], [12.58, 8.15, 6.0], [11.54, 6.24, 2.8], [8.01, 14.61, 1.87], [14.55, 0.01, 4.97], [10.88, 7.85, 8.59], [14.14, 9.29, 10.0], [4.56, 7.62, 2.5], [8.2, 6.17, 13.59], [9.44, 3.15, 4.03], [3.18, 4.35, 0.78], [0.0, 6.02, 2.1], [10.76, 14.86, 4.44], [6.85, 10.14, 4.43], [11.66, 6.75, 0.53], [12.85, 2.13, 11.34], [8.7, 9.65, 5.87], [2.58, 5.26, 4.56], [7.4, 5.01, 6.52], [14.57, 8.43, 14.02], [15.03, 2.35, 0.17], [6.51, 2.59, 14.38]], "Te": [[1.51, 2.98, 4.08], [14.52, 14.2, 13.28], [12.53, 14.68, 11.3], [14.68, 7.12, 5.39], [8.48, 7.62, 9.57], [8.35, 11.45, 7.69], [13.35, 10.01, 2.25], [1.21, 9.47, 4.55], [6.11, 9.98, 8.49], [14.77, 11.5, 6.64], [3.27, 9.22, 14.61], [5.61, 10.92, 11.02], [1.84, 11.47, 1.92], [0.92, 4.23, 10.36], [2.49, 0.54, 2.16], [4.56, 11.33, 2.11], [1.63, 14.52, 11.55], [2.1, 13.6, 0.12], [2.26, 11.03, 12.7], [1.47, 7.33, 7.84], [10.86, 3.63, 14.94], [9.71, 0.1, 9.08], [8.06, 0.22, 6.82], [7.66, 13.58, 10.25], [14.59, 11.13, 11.84], [5.15, 6.52, 10.1], [2.23, 4.76, 7.94], [3.69, 12.06, 7.0], [9.63, 9.64, 14.97], [7.05, 0.74, 12.49], [7.26, 3.56, 10.5], [2.74, 14.06, 4.43], [3.38, 8.57, 9.75], [0.7, 6.91, 12.13], [11.81, 11.26, 0.33], [11.32, 11.45, 10.58], [3.22, 1.15, 12.98], [1.69, 11.47, 8.81], [3.72, 3.1, 11.06], [5.47, 6.68, 6.36], [5.62, 1.19, 7.54], [9.26, 13.04, 3.45], [12.47, 11.28, 4.57], [4.33, 14.24, 8.92], [9.97, 3.81, 10.9], [4.32, 5.73, 12.7]]}}, "density": {"method": "The volume that VASP's r²SCAN+rVV10 gave after the learned potential's quench.", "known_error": "It was about 4% under the measured density in 32 chalcogenide glasses and films.", "g_per_cm3": 4.88}, "thermal_conductivity": {"method": "Calculated by the harmonic theory of Allen and Feldman, in r²SCAN+rVV10 without spin, by our plane-wave PAW DFT code. That relaxed the cell's atoms again at its volume, to 0.003 eV/Å, and found its force constants by perturbation theory, at 300 eV and Γ. They were interpolated to 4×4×4 wavevectors. The long-ranged forces of the Born charges are left out in this cell, where the filled and empty levels at that k-point, which may be a defect's, lie within 0.5 eV, and the levels there are smeared by 0.05 eV. A mode's diffusivity sums its couplings to the others by the heat flux, and we gave that sum's delta function a Gaussian's standard deviation of 0.3 meV, which is four spacings of the lower half of the modes. The modes have Bose–Einstein statistics, and the structure is frozen at every temperature. Anharmonicity, the long free paths of sound waves, any electrons' heat and a film's interfaces are left out.", "known_error": "It usually reads low, and it failed its check on changes. For about 35 chalcogenide glasses and films at room temperature, it gave a median of about 0.75 of the measured value, and 0.6 to 1.15 for eight in ten. Most bulk selenides read about 0.7, as did Ge₂Sb₂Te₅, the best-measured film, while one laboratory's films and two Te-rich glasses mostly read high. It followed the changes among bulk Ge–Ga–Se glasses, but among like tellurides it did worse than assuming none. Other temperatures are unchecked, and many such glasses soften or crystallise below 600 K.", "cautions": ["Some of these results are doubtful; see the notes after them."], "at_300_k_w_per_m_k": 0.124, "along_x_y_and_z_at_300_k_w_per_m_k": [0.133, 0.124, 0.117], "by_temperature_w_per_m_k": {"100 K": 0.117, "150 K": 0.122, "200 K": 0.123, "250 K": 0.124, "300 K": 0.124, "400 K": 0.125, "500 K": 0.125, "600 K": 0.125}, "notes_on_the_results": {"cautions": ["In this cell, some interpolated modes away from Γ are imaginary, and are left out."]}}, "run_times": ["r²SCAN+rVV10 relaxation, perturbation theory and Allen–Feldman sums in our DFT code (100 atoms): 2,672 s on 16 vCPUs (AMD EPYC)."]}